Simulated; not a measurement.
{"formula": "Ti6MoCo5", "space_group": "Cmmm", "property": "relaxed structure and formation energy", "method": {"name": "r²SCAN", "program": "dft", "known_error": "On magnetic metals in our tests, it missed measured formation enthalpies by 0.08 eV per atom and volumes by 2% on average. Its competing phases and elements may have used any of our builds. Put on one zero, their energies agreed within 0.13 meV per atom in nine of ten, but about one magnetic run in fifty ended in another state."}, "notes": ["A learned potential took the relaxation's first steps, and DFT finished it. No distortion of lower symmetry was looked for, except any that an order of spins or orbitals brings, so the crystal may be unstable against one.", "The hull is built from a list of measured and predicted phases of these elements, in the same method. Most of those were relaxed by a learned potential and then loosely by DFT, which in a few left the potential's cell as it was.", "In our tests the cohesive energies of 22 transition metals missed by 0.4 eV per atom on average, and a compound carries its elements' errors in proportion.", "The states at the Fermi level are averaged over about 0.1 eV.", "A label such as Ti1 counts that element's sites, in the structure's order.", "The formation energy is relative to ω-Ti (lower in r²SCAN than its usual form), bcc Mo and ferromagnetic fcc Co (lower in r²SCAN than its usual form).", "r²SCAN puts the magnetic metals Cr, Fe and Co too low in energy beside many of their compounds, so one that has been made can seem unstable, most of all where that element is among its competing phases. In our tests, the formation energies of CoSb, Co₂P, Zr₂Co, HfCo₂, FeGe, FeSi and Cr₃Si lay about 0.1 to 0.2 eV per atom above measured ones, but those of Pt's alloys with Cr or Fe (CrPt₃, FePt, FePt₃ and Fe₃Pt) lay about as far below.", "r²SCAN can give a metal moments that are too large, or that the real one lacks, and can choose the wrong order."], "structure": {"cell": {"a": 4.266, "b": 12.786, "c": 6.02}, "sites": [["Ti", "4k", 0, 0, 0.2532], ["Ti", "8n", 0, 0.3321, 0.2512], ["Mo", "2b", 0.5, 0, 0], ["Co", "2c", 0.5, 0, 0.5], ["Co", "4i", 0, 0.1694, 0], ["Co", "4j", 0, 0.1671, 0.5]], "relaxed_in": "r²SCAN", "before_relaxation": {"source": "a guess, made by putting other elements into a known structure and scaling its cell", "space_group": "Cmmm", "cell": {"a": 4.26, "b": 12.757, "c": 6.027}, "sites": [["Ti", "4k", 0, 0, 0.2483], ["Ti", "8n", 0, 0.3345, 0.2494], ["Mo", "2b", 0.5, 0, 0], ["Co", "2c", 0.5, 0, 0.5], ["Co", "4i", 0, 0.1685, 0], ["Co", "4j", 0, 0.1675, 0.5]]}}, "values": {"formation_energy_eV_per_atom": -0.35, "energy_above_hull_meV_per_atom": 10, "cohesive_energy_eV_per_atom": 5.13, "band_gap_eV": 0.0, "states_at_fermi_level_per_eV_per_atom": 0.5, "unenhanced_sommerfeld_coefficient_mJ_per_K2_per_mol_of_atoms": 1.17, "density_g_per_cm3": 6.86, "volume_Å3_per_atom": 13.68, "magnetic_order": "ferromagnetic", "kind_of_order_is_decided_in_this_method": true, "net_moment_μB_per_formula_unit": 3.09, "dimensions_of_bonding": 3, "is_polar": false, "nearest_neighbours_Å": {"Ti–Co": 2.57, "Ti–Mo": 2.62}, "neighbours": {"Ti1": "6 Co (4 at 2.60 and 2 at 2.65 Å), 2 Mo at 2.62 Å and 6 Ti (1 at 2.97, 4 at 3.03 and 1 at 3.05 Å)", "Ti2": "7 Co at 2.57 to 2.62 Å, 1 Mo at 2.63 Å and 6 Ti (3 at 2.99, 1 at 3.02 and 2 at 3.03 Å)", "Mo": "8 Ti (4 at 2.62 and 4 at 2.63 Å) and 6 Co (2 at 3.01 and 4 at 3.04 Å)", "Co1": "8 Ti (4 at 2.60 and 4 at 2.62 Å), 2 Mo at 3.01 Å and 4 Co at 3.02 Å", "Co2": "8 Ti (2 at 2.57, 4 at 2.61 and 2 at 2.65 Å), 4 Co (2 at 2.97 and 2 at 3.01 Å) and 2 Mo at 3.04 Å", "Co3": "8 Ti (2 at 2.59, 2 at 2.60 and 4 at 2.61 Å) and 6 Co (4 at 3.01 and 2 at 3.02 Å)"}, "lowest_mixture_of_other_formulas": [{"formula": "TiCo", "space_group": "Pm-3m", "share_of_atoms": 0.833, "formation_energy_eV_per_atom": -0.408, "structure_is_from": "the Materials Project"}, {"formula": "Ti3Mo2", "space_group": "R-3m", "share_of_atoms": 0.104, "formation_energy_eV_per_atom": -0.101, "structure_is_by_analogy": true}, {"formula": "TiMo2", "space_group": "I4/mmm", "share_of_atoms": 0.062, "formation_energy_eV_per_atom": -0.147, "structure_is_from": "OQMD"}], "energy_above_that_mixture_meV_per_atom": 10}, "notes_on_the_results": {"notes": ["Another structure of this formula, one from Alexandria in space group Immm, is level with the crystal, and has nearly the same volume."]}, "run_times": {"relaxation_and_ground_state": ["The learned potential PET-OMat, first guess at the structure, which DFT may not use (12 atoms): 12 s on 4 vCPUs (Intel Xeon).", "r²SCAN single point, 2 runs (12 atoms): 16 s (270 k-points, light settings) and 19 s (72 k-points, spin-polarised) on 4 vCPUs (Intel Xeon).", "r²SCAN single point, 34 runs (spin-polarised): from 13 s (12 atoms, 270 k-points, light settings) to 4.8 min (48 atoms, 140 k-points) on 16 vCPUs (Intel Xeon), summing to 39 min.", "r²SCAN relaxation, 7 runs (spin-polarised): from 34 s (12 atoms, 216 k-points, 5 steps) to 3.9 min (48 atoms, 60 k-points, 5 steps) on 16 vCPUs (Intel Xeon), summing to 14 min.", "r²SCAN single point (12 atoms, 270 k-points, spin-polarised, light settings): 67 s on 16 vCPUs (Intel Xeon).", "r²SCAN single point with band energies (12 atoms, 540 k-points, bands at 220 k-points, spin-polarised): 41 s on 16 vCPUs (Intel Xeon).", "Together these used 15 vCPU-hours."]}}